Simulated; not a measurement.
{"formula": "NaMgAl(SO4)3", "space_group": "R3c", "property": "band gap", "method": {"name": "HSE06, without phonons or spin–orbit coupling, but for the values that name the coupling", "program": "dft"}, "values": {"band_gap_eV": 7.47, "gap_type": "direct", "valence_top_at": "Γ", "conduction_bottom_at": "Γ", "least_direct_gap_eV": 7.47, "band_gap_with_spin_orbit_eV": 7.47}, "structure": {"cell": {"a": 8.401, "c": 21.506}, "sites": [["Na", "6a", 0, 0, 0.0008], ["Mg", "6a", 0, 0, 0.143], ["Al", "6a", 0, 0, 0.3513], ["S", "18b", 0.0488, 0.37, 0.4145], ["O", "18b", 0.0108, 0.202, 0.6922], ["O", "18b", 0.0429, 0.19, 0.4108], ["O", "18b", 0.1428, 0.472, 0.7527], ["O", "18b", 0.1581, 0.4613, 0.4713]], "relaxed_in": "r²SCAN", "starting_structure": "a calculated one from the Materials Project"}, "ground_state": {"method": "r²SCAN", "program": "dft", "energy_above_hull_meV_per_atom": 8, "band_gap_eV": 6.27, "magnetic_order": "none"}, "notes_on_the_results": {"notes": ["Spin–orbit coupling doesn't change the gap in r²SCAN on this structure, and so is taken not to change HSE06's."], "on_the_method": {"known_error": "In our tests on 19 crystals other than halides to which it gave over 6 eV, HSE06 missed the measured gap, mostly an edge of absorption, by 0.65 eV on average, and was usually too narrow."}}, "run_times": {"this_property": ["HSE06 single point with band energies (36 atoms, 16 k-points, bands at 2 k-points): 82 s on 16 vCPUs (Intel Xeon).", "r²SCAN+SOC single point with band energies (36 atoms, 3×3×3 k-mesh, with a search for the band edges over many further k-points): 2.4 min on 16 vCPUs (Intel Xeon).", "Together these used 60 vCPU-minutes.", "Of these, the runs added for a study of the band edges with spin–orbit coupling (methods run: r²SCAN+SOC) used 38 vCPU-minutes.", "A calculation may also rest on runs that weren't added for it."]}}